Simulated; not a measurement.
{"formula": "MgNiCrO(PO4)2", "space_group": "Pnma", "property": "effective masses", "method": {"name": "r²SCAN+U without spin–orbit coupling or phonons, as the bare bands' conductivity masses, averaged over each edge's carriers at 300 K", "program": "The DFT code and BoltzTraP2 26.3.1"}, "notes": ["A carrier's mass is the harmonic mean over directions.", "The distance to the next band is the least at one k-point, among the states within 0.1 eV of the edge.", "A density-of-states mass is that of one band with both spins which would hold as many carriers.", "The moments are held in their order, which a real crystal may have lost at 300 K. Another order, even of nearly the same energy, can halve or double a heavy mass.", "Values are capped at 50 mₑ. A heavier mass is only rough, and the interpolation's noise can make it far too light.", "These masses can depend strongly on the U, and with the same U two codes differed by a quarter in one of our tests. Real carriers in such a crystal may hop as small polarons, which are left out.", "The remaining notes are on the crystal's structure and ground state.", "In our tests on oxides, the gap in r²SCAN with a U missed measured ones by 0.5 eV on average, and was about as often too wide as too narrow.", "r²SCAN+U can choose the wrong magnetic order, or give one to a crystal that really has none."], "caution": "Some of these results are doubtful; see the notes after them.", "structure": {"cell": {"a": 13.877, "b": 6.205, "c": 7.295}, "sites": [["Mg", "4c", 0.2249, 0.25, 0.0771], ["Ni", "4a", 0, 0, 0], ["Cr", "4c", 0.1172, 0.25, 0.6466], ["P", "4c", 0.3045, 0.25, 0.6159], ["P", "4c", 0.4321, 0.25, 0.1473], ["O", "4c", 0.0132, 0.25, 0.4907], ["O", "4c", 0.0542, 0.25, 0.8492], ["O", "4c", 0.2272, 0.25, 0.4636], ["O", "4c", 0.2399, 0.25, 0.7932], ["O", "4c", 0.4762, 0.25, 0.3373], ["O", "8d", 0.1383, 0.5612, 0.6232], ["O", "8d", 0.1385, 0.5376, 0.1106]], "relaxed_in": "r²SCAN+U (U = 2.4 eV on Ni and 1 eV on Cr)", "starting_structure": "a calculated one from the Materials Project"}, "values": {"electron_mass_mₑ": 15, "electron_masses_by_direction_mₑ": {"along b": 6.0, "along c": 36, "along a": "over 50"}, "electron_density_of_states_mass_mₑ": 9.1, "effective_density_of_conduction_states_at_300_K_per_cm3": 6.8e+20, "conduction_bottom_at": "Γ", "distance_to_the_next_conduction_band_of_its_spin_eV": 0.0, "distance_to_the_conduction_bottom_of_the_other_spin_eV": 1.8, "hole_mass_mₑ": 4.9, "hole_masses_by_direction_mₑ": {"along b": 1.9, "along c": 20, "along a": 23}, "hole_density_of_states_mass_mₑ": 4.4, "effective_density_of_valence_states_at_300_K_per_cm3": 2.3e+20, "valence_top_at": "Γ", "distance_to_the_next_valence_band_of_its_spin_eV": 0.0, "distance_to_the_valence_top_of_the_other_spin_eV": 0.4}, "ground_state": {"method": "r²SCAN+U", "program": "dft", "energy_above_hull_meV_per_atom": 52, "magnetic_order": "ferrimagnetic"}, "notes_on_the_results": {"notes": ["Electrons, whose edge lies at Γ: 5.99 mₑ along b, 36.0 along c and 88 along a, with a harmonic mean of 14.6. Their density-of-states mass, that of one band with both spins which would hold as many carriers as all their valleys do, is 9.06 mₑ. At the edge's own wavevector, the next band of its spin lies 0.01 eV higher. Among the states within 0.1 eV of the edge, that vertical distance falls to zero. The other spin's edge lies about 1.80 eV higher.", "The gap of these bands, 0.95 eV, is well under HSE06's, 2.46, but HSE06 can overstate the gaps of such compounds, so either may be the nearer."], "on_the_method": {"known_error": "We have no test on magnets or on bands as narrow as its electrons' and holes', whose masses depend strongly on the functional and the U, and whose real carriers often hop as small polarons."}}, "run_times": {"this_property": ["r²SCAN+U single point with band energies, 8 runs (56 atoms, 64 k-points, spin-polarised): from 62 s (bands at 1 k-point) to 7.6 min (bands at 160 k-points) on 16 vCPUs (Intel Xeon), summing to 35 min.", "BoltzTraP2, band interpolation and Boltzmann transport (56 atoms, 14 bands, 257 irreducible k-points): 4 s on 4 vCPUs (AMD EPYC).", "Together these used 9.4 vCPU-hours."]}}